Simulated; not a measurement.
{"formula": "Ga7AlAs8", "space_group": "F-43m", "property": "a dopant's or impurity's charge states, levels and formation energy", "of": {"defect": "Pb on Al's site"}, "series": ["Guests on Al's site in Ga7AlAs8 (F-43m)", "Pb on Al's site in different crystals"], "results": {"r²SCAN": {"method": {"name": "r²SCAN supercell at one k-point, searched from several starting structures in PBEsol, corrected for its size, and set against HSE06's band edges, with the energies of the states that are stable or nearly so from a larger supercell of 128 atoms at four k-points", "program": "VASP 6.6.1 for the supercells and the alignment of the band edges, and our DFT code for the host's permittivities, gap in HSE06 and competing phases, with our own scripts for the search, the relaxations and the size correction", "known_error": "As it's run here, 16 levels of single donors were 0.12 eV from measured ones on average, or 39% of their mean depth. It gave no value for 4 more, which may be the harder ones. The tests of the method as it's run here weren't blind: the calculation, and our rules for which values count, were refined after results on those cases had been seen, though nothing was fitted to them. With earlier builds and no larger supercell, a blind test missed our pass mark on 20 donors, whose depths were 0.15 eV from measured ones on average (75% of the mean depth). Formation energies were checked only for 8 interstitial 3d metals in Si, and were 0.43 eV (16%) from measured ones on average, and mostly too low.", "formation_energies": "They are VASP's, all shifted by under 0.01 eV, which is our DFT code's difference from it on single points at a charge of +1, each with its own elements. That is because VASP's PAW files here are lighter."}, "values": {"host_band_gap_in_HSE06_eV": 1.48, "stable_charges": [1, 0], "transition_levels": [{"charges": "+1/0", "above_valence_band_eV": 1.32, "below_conduction_band_eV": 0.17}], "formation_energy_with_fermi_level_at_valence_band_top_eV": {"+1": 0.2, "0": 1.52, "-1": 3.28}, "formation_energy_with_fermi_level_in_mid_gap_eV": 0.94, "growth_for_these_energies": {"favours_the_defect": "most", "chemical_potentials_from_elements_at_0_K_eV": {"Pb": -0.18, "Al": -1.24}, "in_equilibrium_with": ["solid PbAs₇ (structure by analogy)", "solid Pb₃As₂ from Alexandria", "solid AlAs from the Materials Project"]}, "unpaired_electrons": {"+1": 0, "0": 1}, "capture_of_a_carrier": {"check_of_the_relaxation_energy": {"method": "r²SCAN in VASP, on its own structures, corrected for each cell's size", "in_the_first_supercell_at_one_k_point_eV": 0.14, "in_128_atoms_with_four_k_points_eV": 0.17}, "charge_before": 0, "captures": "hole", "zero_phonon_line_eV": 1.32, "relaxation_energy_eV": 0.14, "mean_phonon_energy_meV": 24, "huang_rhys_factor": 5.8, "classical_barrier_to_nonradiative_capture_eV": 2.43, "emission_peak_if_radiative_eV": 1.18, "emission_width_at_300_K_eV": 0.21}}, "bader_charges": {"method": "Bader's partition of r²SCAN's density in our DFT code, on VASP's structures and spins, in units of e. They are usually much smaller than formal charges.", "by_the_cell's_charge": {"+1": {"guest": 0.6, "atom_that_it_replaces": 2.1, "nearest_neighbours": [{"element": "As", "count": 4, "mean_charge": -0.67, "in_the_perfect_crystal": -1.11}]}, "0": {"guest": 0.58, "atom_that_it_replaces": 2.1, "nearest_neighbours": [{"element": "As", "count": 4, "mean_charge": -0.74, "in_the_perfect_crystal": -1.11}]}}}, "second_code": {"method": "Our DFT code repeated the stable states in r²SCAN as single points on VASP's structures and spins, with its own PAW files and its own energies of the elements. It then searched each for a lower electronic state, with the spin free and the atoms held. The structures, the band edges, any change in a larger supercell and any hydrogen-like estimate are taken from the first calculation, so those aren't checked.", "levels_above_valence_band": {"(+1/0)": {"VASP_eV": 1.32, "dft_eV": 1.33, "difference_as_percent_of_the_gap": 0.9}}, "formation_energy_from_the_elements_in_mid_gap": {"VASP_eV": 2.0, "dft_eV": 2.0, "difference_as_percent": 0.2}, "search_by_charge": {"+1": "It found no state more than 0.05 eV lower.", "0": "It found no state more than 0.05 eV lower."}}, "g0w0": {"method": "Our DFT code ran G₀W₀ from r²SCAN, without spin–orbit coupling, on the host's own cell, with a k-mesh of 2×2×2, and on the defect's closed shells, with the supercell's 64 sites and one k-point. A closed shell's quasiparticle gives the level with the atoms held, and our own code corrects that for the cell's size, taking its charge as a point. VASP's energy of the relaxation that follows is added where an electron leaves, and subtracted where one arrives. A level that takes several electrons at once is the mean of its steps. These levels weren't converged in the cell's size or checked against measurements, and a d or f level can depend strongly on the functional from which G₀W₀ starts.", "host's_gap_eV": 1.55, "levels": {"(+1/0)": {"r²SCAN's_level_as_percent_of_HSE06's_gap": 89, "G₀W₀'s_level_above_its_valence_band_eV": 1.47, "as_percent_of_its_gap": 95, "steps": [{"from_charge": 1, "to_charge": 0, "G₀W₀'s_level_with_the_atoms_held_eV": 1.52, "r²SCAN's_relaxation_energy_eV": 0.12, "change_in_a_larger_supercell_eV": 0.07}]}}}}, "HSE06": {"method": {"name": "HSE06 supercell at one k-point, with the atoms relaxed from where r²SCAN left them after a search in PBEsol, and corrected for its size, with r²SCAN's changes of energy in a larger supercell of 128 atoms at four k-points", "program": "Our DFT code, after the semilocal runs in VASP 6.6.1, with our own scripts for the search, the relaxations and the size correction", "known_error": "As it's run here, 19 levels of single donors were 0.10 eV from measured ones on average, or 32% of their mean depth. It gave no value for 1 more, which may be the harder ones. The tests of the method as it's run here weren't blind: the calculation, and our rules for which values count, were refined after results on those cases had been seen, though nothing was fitted to them. With an earlier build of VASP, no larger supercell and the atoms held, a blind test missed our pass mark on 20 donors, whose depths were 0.13 eV from measured ones on average (59% of the mean depth)."}, "values": {"host_band_gap_eV": 1.48, "stable_charges": [1, 0], "transition_levels": [{"charges": "+1/0", "above_valence_band_eV": 1.44, "below_conduction_band_eV": 0.04}]}}, "DD-RSH-CAM": {"method": {"name": "DD-RSH-CAM supercell at one k-point, with the atoms relaxed from where r²SCAN left them after a search in PBEsol, and corrected for its size, with r²SCAN's changes of energy in a larger supercell of 128 atoms at four k-points", "program": "Our DFT code, after the semilocal runs in VASP 6.6.1, with our own scripts for the search, the relaxations and the size correction", "known_error": "As it's run here, 20 levels of single donors were 0.15 eV from measured ones on average, or 50% of their mean depth, and mostly too deep. The tests of the method as it's run here weren't blind: the calculation, and our rules for which values count, were refined after results on those cases had been seen, though nothing was fitted to them. With an earlier build of VASP, no larger supercell and the atoms held, a blind test missed our pass mark on 17 donors, whose depths were 0.19 eV from measured ones on average (79% of the mean depth)."}, "values": {"host_band_gap_eV": 1.71, "stable_charges": [1, 0], "transition_levels": [{"charges": "+1/0", "above_valence_band_eV": 1.5, "below_conduction_band_eV": 0.21}]}}}, "formation_energy_from_the_elements_in_mid_gap": {"about": "The guest comes from its element at 0 K, and any atom that it replaces returns to its own, so no compound limits their chemical potentials. The Fermi level is in the middle of HSE06's gap, and each method has its own lowest charge there. The elements have r²SCAN's structures and magnetic orders in each method, but for weak moments and moves worth under 0.05 eV, and any change that r²SCAN found in a larger supercell is added in each. Unless it's noted otherwise, the r²SCAN and rev-vdW-DF2 values are VASP's, shifted by our DFT code's difference from it on single points in r²SCAN. The HSE06 value comes from the same code and supercells as its levels, with no dispersion forces. The rev-vdW-DF2 value comes from single points in VASP on r²SCAN's structures and spins, at each charge within 0.5 eV of the lowest in r²SCAN. HSE06's and rev-vdW-DF2's formation energies haven't been checked against measurements.", "r²SCAN": {"program": "VASP, shifted towards our DFT code", "charge": 1, "energy_eV": 2.0}, "HSE06": {"program": "our DFT code", "charge": 1, "energy_eV": 2.05, "by_charge_with_fermi_level_at_valence_band_top_eV": {"+1": 1.31, "0": 2.75}}, "rev-vdW-DF2": {"program": "VASP, shifted towards our DFT code", "charge": 1, "energy_eV": 2.1}, "agreement": {"on_the_sign": "they agree", "spread_eV": 0.1, "spread_as_percent_of_the_mean_size": 5}}, "explaining_quantities": {"about": "These are for the first supercell, and the charges that came out stable, except those whose energy is only an estimate. Each functional relaxes from the last one's structure, and stops once it's predicted to gain under 8 meV more (16 in r²SCAN, after its first step), so distances may be a few hundredths of an Å off its own minimum, or still the last one's. One k-point can split bonds that should be equal, by as much as 6% for a soft centre in a narrow gap, and so a splitting of that size doesn't show a real distortion. A guest's move off its site may be false too. Orbitals are Kohn–Sham ones at the supercell's one k-point, which misses the band edges, and count from that functional's own valence-band top with no correction for the cell's charge, so they aren't transition levels. The nearest atoms needn't all be bonded.", "host_band_edges_on_r²SCAN's_structure_with_the_mean_potentials_aligned": {"r²SCAN": {"valence_band_top_eV": 0.0, "conduction_band_bottom_eV": 1.06}, "HSE06": {"valence_band_top_eV": -0.17, "conduction_band_bottom_eV": 1.31}}, "host_static_permittivity_in_r²SCAN_principal_values": [13.1, 13.1, 13.1], "r²SCAN": {"moments_and_shares": "within VASP's atomic spheres", "nearest_atoms_of_the_replaced_atom_Å": {"As": [2.45, 2.45, 2.45, 2.45]}, "by_charge": {"+1": {"no_atom_moved_in_this_functional": true, "nearest_atoms_Å": {"As": [2.67, 2.67, 2.67, 2.67]}, "guest_off_its_site_Å": 0.06, "largest_move_of_a_host_atom_Å": 0.27, "the_cell's_moment_μB": 0, "highest_filled_orbital": {"eV": -0.24, "percent_on_the_guest": 1}, "lowest_empty_orbital": {"eV": 1.25, "percent_on_the_guest": 18}}, "0": {"nearest_atoms_Å": {"As": [2.72, 2.72, 2.72, 2.73]}, "guest_off_its_site_Å": 0.01, "largest_move_of_a_host_atom_Å": 0.29, "the_cell's_moment_μB": 1, "moment_on_the_guest_μB": 0.09, "highest_filled_orbital": {"eV": 1.09, "percent_on_the_guest": 20}, "lowest_empty_orbital": {"eV": 1.38, "percent_on_the_guest": 14}}}}, "HSE06": {"moments_and_shares": "Hirshfeld's and Voronoi's, in our DFT code", "nearest_atoms_of_the_replaced_atom_Å": {"As": [2.45, 2.45, 2.45, 2.45]}, "by_charge": {"+1": {"nearest_atoms_Å": {"As": [2.64, 2.64, 2.64, 2.64]}, "guest_off_its_site_Å": 0.05, "largest_move_of_a_host_atom_Å": 0.23, "the_cell's_moment_μB": 0, "highest_filled_orbital": {"eV": -0.27, "percent_on_the_guest": 1}, "lowest_empty_orbital": {"eV": 1.71, "percent_on_the_guest": 11}}, "0": {"nearest_atoms_Å": {"As": [2.7, 2.7, 2.7, 2.71]}, "guest_off_its_site_Å": 0.01, "largest_move_of_a_host_atom_Å": 0.25, "the_cell's_moment_μB": 1, "moment_on_the_guest_μB": 0.12, "highest_filled_orbital": {"eV": 1.26, "percent_on_the_guest": 14}, "lowest_empty_orbital": {"eV": 1.78, "percent_on_the_guest": 10}}}}, "DD-RSH-CAM": {"moments_and_shares": "Hirshfeld's and Voronoi's, in our DFT code", "nearest_atoms_of_the_replaced_atom_Å": {"As": [2.44, 2.44, 2.44, 2.44]}, "by_charge": {"+1": {"no_atom_moved_in_this_functional": true, "nearest_atoms_Å": {"As": [2.66, 2.66, 2.66, 2.66]}, "guest_off_its_site_Å": 0.06, "largest_move_of_a_host_atom_Å": 0.27, "the_cell's_moment_μB": 0, "highest_filled_orbital": {"eV": -0.27, "percent_on_the_guest": 1}, "lowest_empty_orbital": {"eV": 1.76, "percent_on_the_guest": 12}}, "0": {"nearest_atoms_Å": {"As": [2.71, 2.7, 2.71, 2.72]}, "guest_off_its_site_Å": 0.02, "largest_move_of_a_host_atom_Å": 0.27, "the_cell's_moment_μB": 1, "moment_on_the_guest_μB": 0.12, "highest_filled_orbital": {"eV": 1.27, "percent_on_the_guest": 14}, "lowest_empty_orbital": {"eV": 1.87, "percent_on_the_guest": 11}}}}}, "structure": {"host": {"relaxed_in": "r²SCAN", "relaxed_by": "our DFT code", "cell": {"a": 11.34}, "sites": [["Ga", "4a", 0, 0, 0], ["Ga", "24g", 0.0002, 0.25, 0.25], ["Al", "4b", 0.5, 0.5, 0.5], ["As", "16e", 0.3751, 0.3751, 0.3751], ["As", "16e", 0.875, 0.875, 0.875]], "starting_structure": "an ordered model of a disordered alloy, made by putting other elements into a structure from the Materials Project or the Crystallography Open Database and relaxing it with the learned potential PET-OMat"}, "defect_in_r²SCAN": {"supercell_vectors_Å": [[0.0, 11.34, 0.0], [-11.34, 0.0, 0.0], [0.0, 0.0, 11.34]], "the_16_nearest_atoms_from_the_guest_by_charge_Å": {"+1": [["As", -1.57, 1.49, 1.56], ["As", 1.54, 1.54, -1.54], ["As", -1.56, -1.56, -1.49], ["As", 1.49, -1.57, 1.56], ["Ga", 2.86, 2.86, 0.04], ["Ga", -0.05, 2.86, -2.86], ["Ga", 2.86, -0.05, -2.86], ["Ga", -0.01, 2.84, 2.9], ["Ga", -2.9, 2.84, 0.01], ["Ga", 2.85, -0.01, 2.9], ["Ga", -2.9, -0.01, -2.85], ["Ga", 2.85, -2.9, 0.01], ["Ga", -0.01, -2.9, -2.85], ["Ga", -0.06, -2.91, 2.9], ["Ga", -2.9, -0.06, 2.9], ["Ga", -2.9, -2.9, 0.06]], "0": [["As", -1.56, -1.56, -1.59], ["As", -1.56, 1.59, 1.56], ["As", 1.59, -1.56, 1.56], ["As", 1.58, 1.57, -1.58], ["Ga", -2.87, -2.87, -0.01], ["Ga", 0.01, -2.87, 2.87], ["Ga", -2.87, 0.01, 2.87], ["Ga", 2.88, 2.88, 0.01], ["Ga", -0.01, 2.88, -2.88], ["Ga", 2.88, -0.01, -2.88], ["Ga", -2.89, 0.0, -2.89], ["Ga", 0.0, -2.89, -2.89], ["Ga", 2.89, 0.0, 2.89], ["Ga", 2.89, -2.89, 0.01], ["Ga", -2.89, 2.89, 0.01], ["Ga", 0.0, 2.89, 2.89]]}}}, "notes": {"on all the methods": ["Charges from +1 to −1 were calculated, in a supercell of 64 atoms whose images lie 11.3 Å apart. There, at one mean-value k-point, away from Γ, VASP relaxed 34 defect structures with PBEsol, and then, with r²SCAN, the best at each charge that the defect held. A relaxation stops, often at its first step in the second functional, once it is predicted to gain under 4 meV more in the first or 8 meV in the second (16 after its first step), and that gain is counted. One that runs out of steps may have up to 50 meV left. The size correction (after Kumagai and Oba) uses a static permittivity of 13.1. Of the structures in PBEsol, 20 began from random distortions, at charges of +1, 0 and −1. Where PBEsol left other forms near the best there, the lowest few were relaxed in r²SCAN too. Last, three in PBEsol began from the best structure of a nearby charge. That stage found no clearly lower state that is counted. Since the first supercell's size can decide between close structures, one more of them, at a charge of −1, was relaxed in r²SCAN in a larger one too. No clearly lower state came of that.", "Spin–orbit coupling is left out, and could move a level in the 6p shell of Pb by half an eV or more, though hardly one in its 6s shell.", "Only the nearest neighbours are listed, so longer bonds may be left out.", "Every value leaves out spin–orbit coupling, which in r²SCAN narrows the host's gap by 0.10 eV (10%).", "The host was relaxed with its symmetry kept. On a coarser k-mesh that both codes took, VASP's gap with the supercell's PAW files differs from our DFT code's in HSE06 by −0.015 eV (−1.0%), and in DD-RSH-CAM by −0.066 eV (−3.8%). The conduction-band bottom is set by our DFT code's gap, so depths below it from VASP's cells would change by as much against VASP's own.", "DD-RSH-CAM's share of exact exchange comes from the electronic permittivity in r²SCAN, and wasn't made self-consistent. Fitted to the screening in the random-phase approximation on r²SCAN's bands, its inverse range is 1.20 Å⁻¹.", "The search can still miss a lower structure. In 91 settled defects of a random sample, twelve further random starting structures at each charge that they held lowered the least energy at some Fermi level by over 0.1 eV in 11, in r²SCAN's first supercell. The median of those falls was 0.4 eV (17% of the gap), and the largest 1.9 eV. Counting unstable charges too, 27 of 424 states fell by over 0.1 eV. This record's values include no such further random structures.", "To scale any error here, 0.1 eV is 6.7% of this crystal's gap in HSE06. The tests and other runs of ours that the methods' notes cite mostly used earlier builds of the programs."], "on r²SCAN": ["Aligned by the mean electrostatic potential, HSE06's valence-band top lies 0.17 eV below r²SCAN's, and its conduction-band bottom 0.25 eV above r²SCAN's, whose gap is 1.06 eV with the supercell's settings. Unless it is said below, a deep level stays put while those edges move, so its depth changes by that edge's shift.", "With r²SCAN, VASP also relaxed the states that are stable or nearly so in a larger supercell, of 128 atoms whose images lie 16.0 Å apart, and corrected them likewise. That changed their energies by −0.03 eV at +1, +0.04 eV at 0 and +0.26 eV at −1. In that cell they and the perfect crystal were last relaxed with four k-points in place of one, which by itself changed their energies by up to 0.01 eV. The results include those changes, while the structures and the relaxation that follows a capture are the first cell's. Any other charge takes the change of the nearest one that was repeated. Counting from the valence-band top, the first cell alone gave (+1/0) at 1.25 eV.", "No negative state was found to be stable in the gap (though the crossing (0/−1) lies only 0.27 eV inside the conduction band).", "At a charge of +1, it has 4 As at 2.67 Å, where Al had 4 As at 2.45 Å. At a charge of 0, with one unpaired electron and 75% of the atoms' spin on one Pb and four As, it has 4 As at 2.72 Å, where Al had 4 As at 2.45 Å.", "At a charge of −1 it or the atoms near it can rearrange, but the best such structure that was found misses being stable by 0.27 eV where it comes nearest: it has 4 As at 2.74 to 2.86 Å, where Al had 4 As at 2.45 Å, and lies 0.5 Å off the site.", "These energies put the crystal 2 meV per atom above its competing phases of other formulas, which is within the functional's error, so it is taken as level with them, which narrows the chemical potentials' range or fixes them.", "At a charge of 0 the defect can capture a hole from the valence-band top, which frees 1.32 eV. The atoms then move, by 1.9 amu^½ Å in mass-weighted distance, and give 0.14 eV to phonons, so the emission peaks at 1.18 eV. By the forces that set off that motion, the phonons' mean energy is 24 meV, and so the Huang–Rhys factor is 5.8. That makes the band 0.14 eV wide at half its height in the cold, and 0.21 eV at 300 K. The two states' parabolas cross 2.4 eV up, which is the classical barrier to capture without light. Any error in HSE06's gap passes into these energies. Stiff modes rule the phonons' mean energy, so the Huang–Rhys factor is a lower bound. In our tests of an earlier version of this method in GaN, emission peaks were 0.15 to 0.9 eV too low, or 4 to 26% of its gap.", "The chemical potentials rest on energies at 0 K in r²SCAN, by our DFT code, of the elements, the host and any competing phases, each relaxed within its symmetry and searched for lower magnetic states in small cells. Those phases were picked from lists of known and predicted crystals by earlier calculations and learned potentials' estimates, so one may have been missed. Unmeasured cells that seem to be only the host with a little of the guest weren't counted.", "The potentials depend on a compound of which our lists have no measured structure. If it isn't really so stable, the defect would usually cost less."], "on HSE06": ["Our DFT code then relaxed the perfect cell and three of the defect's structures in HSE06, on the same lattice. The perfect cell's atoms hardly moved. The valence-band top and the gap of 1.48 eV are HSE06's by our DFT code for the crystal's own cell, whose atoms were relaxed likewise, but on a k-mesh and with its symmetry kept. That hardly changed the gap.", "At each structure's end our DFT code searched for a lower electronic state, with the net spin free. The atoms were held in that search, so it can miss a state that is lower only once they have moved. For the states that count it found none more than 0.03 eV lower.", "With r²SCAN, VASP also relaxed the states that are stable or nearly so in a larger supercell, of 128 atoms whose images lie 16.0 Å apart, and corrected them likewise. That changed their energies by −0.03 eV at +1, +0.04 eV at 0 and +0.26 eV at −1. In that cell they and the perfect crystal were last relaxed with four k-points in place of one, which by itself changed their energies by up to 0.01 eV. HSE06 wasn't run in that cell, and its energies at those charges are given the same changes. Any other charge takes the change of the nearest one that was repeated.", "As the Fermi level rises through the gap, the defect's charge goes from +1 to 0. (+1/0) lies 1.44 eV above the valence-band top and 0.04 eV below the conduction-band bottom. No negative state was found to be stable in the gap (though the crossing (0/−1) lies only 0.30 eV inside the conduction band).", "Counting from the valence-band top, the study from r²SCAN's energies, in the same gap, has (+1/0) at 1.32 eV.", "At a charge of +1, it has 4 As at 2.64 Å, where Al had 4 As at 2.45 Å. At a charge of 0, with one unpaired electron and 62% of the atoms' spin on four As and one Pb, it has 4 As at 2.70 Å, where Al had 4 As at 2.45 Å.", "At a charge of −1 it can rearrange, but the best such structure that was found misses being stable by 0.30 eV where it comes nearest: it has 4 As at 2.73 to 2.85 Å, where Al had 4 As at 2.45 Å, and lies 0.6 Å off the site.", "The defect's own relaxation in HSE06 gained 0.01 eV at +1, 0.01 eV at 0 and 0.01 eV at −1."], "on DD-RSH-CAM": ["Our DFT code then relaxed the perfect cell and three of the defect's structures in DD-RSH-CAM, on the same lattice. The perfect cell's atoms moved by up to 0.01 Å, which gained 0.00 eV, and the defect's structures were given the same moves beforehand. The valence-band top and the gap of 1.71 eV are DD-RSH-CAM's by our DFT code for the crystal's own cell, whose atoms were relaxed likewise, but on a k-mesh and with its symmetry kept. That hardly changed the gap. DD-RSH-CAM's share of exact exchange falls from 100% at short range to 9% at long range, which is the inverse of the crystal's electronic permittivity, and is half way between at 0.4 Å.", "At each structure's end our DFT code searched for a lower electronic state, with the net spin free. The atoms were held in that search, so it can miss a state that is lower only once they have moved. For the states that count it found none more than 0.03 eV lower.", "With r²SCAN, VASP also relaxed the states that are stable or nearly so in a larger supercell, of 128 atoms whose images lie 16.0 Å apart, and corrected them likewise. That changed their energies by −0.03 eV at +1, +0.04 eV at 0 and +0.26 eV at −1. In that cell they and the perfect crystal were last relaxed with four k-points in place of one, which by itself changed their energies by up to 0.01 eV. DD-RSH-CAM wasn't run in that cell, and its energies at those charges are given the same changes. Any other charge takes the change of the nearest one that was repeated.", "As the Fermi level rises through the gap, the defect's charge goes from +1 to 0. (+1/0) lies 1.50 eV above the valence-band top and 0.21 eV below the conduction-band bottom. No negative state was found to be stable in the gap (though the crossing (0/−1) lies only 0.06 eV inside the conduction band).", "Counting from the valence-band top, the study from r²SCAN's energies, in HSE06's gap of 1.5 eV, has (+1/0) at 1.32 eV. That puts (+1/0) 0.16 eV below HSE06's conduction-band bottom.", "At a charge of +1, it has 4 As at 2.66 Å, where Al had 4 As at 2.44 Å. At a charge of 0, with one unpaired electron and 61% of the atoms' spin on four As and one Pb, it has 4 As at 2.71 Å, where Al had 4 As at 2.44 Å.", "At a charge of −1 it can rearrange, but the best such structure that was found misses being stable by 0.06 eV where it comes nearest: it has 4 As at 2.74 to 2.89 Å, where Al had 4 As at 2.44 Å, and lies 0.7 Å off the site.", "The defect's own relaxation in DD-RSH-CAM gained 0.00 eV at +1, 0.01 eV at 0 and 0.04 eV at −1.", "At a charge of 0 the defect can capture a hole from the valence-band top, which frees 1.50 eV. By the forces that set off that motion, the phonons' mean energy is 26 meV, and so the Huang–Rhys factor is 5.9. That makes the band 0.15 eV wide at half its height in the cold, and 0.22 eV at 300 K. The two states' parabolas cross 3.0 eV up, which is the classical barrier to capture without light. Any error in DD-RSH-CAM's gap passes into these energies. Stiff modes rule the phonons' mean energy, so the Huang–Rhys factor is a lower bound. This hybrid's light, as it's calculated here, wasn't checked against measurement."]}, "run_times": ["HSE06 single point, with a search for lower states, in our DFT code (64 atoms): 180 s on 8 vCPUs (AMD EPYC).", "HSE06 relaxation, with a search for lower states, in our DFT code, 4 runs (64 atoms): 117 to 502 s each on 8 vCPUs (AMD EPYC).", "HSE06 band edges of the host in our DFT code, 2 runs (16 atoms): 17 to 40 s each on 16 vCPUs (AMD EPYC, Intel Xeon).", "HSE06 relaxation of the host's own cell in our DFT code (16 atoms): 37 s on 16 vCPUs (Intel Xeon).", "DD-RSH-CAM single point, with a search for lower states, in our DFT code, 2 runs (64 atoms): 259 to 332 s each on 8 vCPUs (AMD EPYC, Intel Xeon).", "DD-RSH-CAM relaxation, with a search for lower states, in our DFT code, 4 runs (64 atoms): 169 to 673 s each on 8 vCPUs (AMD EPYC).", "DD-RSH-CAM band edges of the host in our DFT code (16 atoms): 20 s on 16 vCPUs (AMD EPYC).", "DD-RSH-CAM relaxation of the host's own cell in our DFT code (16 atoms): 61 s on 8 vCPUs (AMD EPYC).", "DD-RSH-CAM band edges of the host in our DFT code (16 atoms): 48 s on 8 vCPUs (AMD EPYC).", "HSE06 single point of a reference in our DFT code, 2 runs (1 atoms): 11 to 15 s each on 8 vCPUs (AMD EPYC).", "r²SCAN single point, with a search for lower states, in our DFT code, 3 runs (64 atoms): 52 to 187 s each on 8 vCPUs (AMD EPYC, Intel Xeon).", "r²SCAN single point of a reference in our DFT code, 2 runs (1 atoms): 2 to 4 s each on 8 vCPUs (AMD EPYC, Intel Xeon).", "G₀W₀ of the host in our DFT code (16 atoms): 36 s on 16 vCPUs (Intel Xeon).", "G₀W₀ of a doped supercell in our DFT code (64 atoms): 130 s on 16 vCPUs (Intel Xeon)."]}